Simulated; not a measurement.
{"material": "amorphous Zn₄₄Si₃₀W₂₀In₆ oxide", "nominal_atomic_percent": {"In": 2.2, "O": 63.37, "Si": 10.99, "W": 7.33, "Zn": 16.12}, "how_its_cells_were_made": "The learned potential PET-MAD-S 1.6 cooled 6 melts of about 99 atoms (starting temperature 3100 to 4000 K) at 67 to 88 K/ps, with its pressure corrected to DFT's, to 45% of their starting temperature, and then to 300 K in a few ps. VASP, in r²SCAN+rVV10 without spin, then relaxed each glass's atoms and volume at 0 K. Springs kept the hot anions from pairing. So fast a quench leaves more disorder than a real glass has, and the composition may really crystallise or unmix.", "cell": "Number 5 of 6. One cell's values scatter about the glass's.", "atoms_in_the_cell": {"In": 2, "O": 62, "Si": 11, "W": 7, "Zn": 16}, "structure": {"method": "A learned potential's quench, last relaxed in r²SCAN+rVV10 by our DFT code.", "cubic_cell_side_angstrom": 11.123, "positions_angstrom": {"In": [[4.84, 2.53, 0.31], [9.05, 10.94, 3.77]], "O": [[0.08, 10.15, 3.79], [10.17, 1.33, 10.35], [1.08, 9.87, 8.88], [4.02, 5.16, 4.48], [0.88, 0.82, 5.85], [8.9, 2.14, 6.52], [3.18, 3.09, 8.59], [1.71, 0.81, 10.3], [1.46, 5.37, 4.95], [8.99, 0.08, 8.28], [3.38, 1.96, 1.46], [10.41, 5.28, 8.47], [7.62, 0.55, 10.58], [7.3, 1.07, 4.07], [3.71, 5.43, 1.98], [6.06, 1.1, 7.29], [4.79, 1.1, 9.92], [9.16, 10.64, 5.82], [8.69, 8.71, 4.01], [5.13, 2.53, 4.43], [7.71, 8.52, 1.57], [2.2, 9.45, 5.58], [10.56, 3.78, 5.46], [9.41, 9.81, 10.37], [6.22, 1.95, 1.77], [0.75, 1.9, 1.86], [6.75, 5.97, 0.23], [3.84, 6.95, 10.9], [1.07, 9.71, 0.51], [10.05, 5.3, 0.19], [2.9, 3.41, 6.05], [5.48, 8.11, 6.32], [1.83, 5.42, 9.16], [5.94, 7.22, 9.04], [8.4, 6.31, 2.72], [10.83, 4.84, 3.04], [8.14, 7.59, 7.13], [3.29, 8.03, 8.39], [10.27, 7.99, 1.96], [0.99, 3.31, 10.24], [6.07, 4.47, 2.87], [3.31, 0.44, 7.5], [1.47, 5.94, 0.58], [7.94, 5.23, 8.91], [0.45, 1.82, 8.19], [2.27, 3.28, 3.51], [5.35, 9.74, 8.59], [5.69, 8.91, 11.08], [8.61, 3.22, 1.74], [3.29, 9.76, 10.35], [8.02, 3.6, 4.48], [9.95, 6.22, 5.18], [2.5, 0.63, 3.51], [3.42, 4.34, 10.85], [11.04, 7.47, 9.93], [6.7, 5.73, 5.74], [9.92, 1.79, 3.99], [5.4, 5.25, 7.92], [9.01, 10.99, 1.73], [6.02, 3.64, 10.15], [10.83, 8.26, 7.14], [5.42, 7.05, 3.07]], "Si": [[8.78, 7.9, 2.61], [3.06, 5.74, 0.57], [11.01, 5.1, 4.63], [9.33, 2.77, 5.12], [4.87, 5.57, 3.14], [2.67, 4.28, 4.69], [1.71, 10.3, 10.32], [2.19, 1.99, 2.5], [0.52, 1.78, 9.8], [9.05, 0.22, 9.86], [2.37, 3.97, 9.63]], "W": [[6.44, 6.92, 7.05], [4.39, 8.4, 9.78], [4.86, 0.33, 8.34], [0.08, 5.75, 9.98], [6.54, 2.61, 3.49], [6.42, 5.32, 9.66], [1.47, 10.78, 4.65]], "Zn": [[10.41, 2.93, 2.37], [2.08, 2.0, 7.15], [8.06, 5.58, 4.42], [7.42, 9.89, 0.32], [4.22, 4.06, 7.19], [10.39, 9.05, 8.87], [8.16, 1.53, 1.08], [9.94, 6.49, 7.11], [8.23, 5.01, 1.25], [7.76, 0.56, 6.68], [6.04, 7.58, 1.4], [10.45, 9.81, 1.1], [10.33, 0.84, 7.03], [9.41, 8.74, 5.83], [11.07, 6.27, 1.8], [1.73, 8.76, 7.38]]}}, "density": {"method": "The volume that VASP's r²SCAN+rVV10 gave after the learned potential's quench.", "known_error": "It was 4% from the measured density (root mean square) in 45 oxide glasses and dense films.", "g_per_cm3": 4.66}, "thermal_conductivity": {"method": "Calculated by the harmonic theory of Allen and Feldman, in r²SCAN+rVV10 without spin, by our plane-wave PAW DFT code. That relaxed the cell's atoms again at its volume, to 0.003 eV/Å, and found its force constants by perturbation theory, at 500 eV and Γ. They were interpolated to 4×4×4 wavevectors, with the long-ranged forces of the Born charges. A mode's diffusivity sums its couplings to the others by the heat flux, and we gave that sum's delta function a Gaussian's standard deviation of 1.2 meV, which is four spacings of the lower half of the modes. The modes have Bose–Einstein statistics, and the structure is frozen at every temperature. Anharmonicity, the long free paths of sound waves, any electrons' heat and a film's interfaces are left out.", "known_error": "It usually reads low, and it failed its check on films. For about 55 bulk oxide glasses at room temperature, it gave a median 0.8 of the measured value, and 0.65 to 1.1 for eight in ten. About a quarter of those were measured as diffusivities, which we multiplied by our own heat capacities. For 19 oxide and nitride films the median was 0.8 too, but that range was 0.5 to 1.6, and it predicted the changes between one laboratory's films no better than assuming none. In–Zn and In–Ga–Zn oxides read 0.45 to 0.75, and no oxide of Hf or Zr could be checked. Other temperatures are nearly unchecked, and the cold values can be much lower still, as Si₃N₄'s was at 100 K.", "at_300_k_w_per_m_k": 0.528, "along_x_y_and_z_at_300_k_w_per_m_k": [0.539, 0.497, 0.548], "by_temperature_w_per_m_k": {"100 K": 0.32, "150 K": 0.407, "200 K": 0.462, "250 K": 0.5, "300 K": 0.528, "400 K": 0.565, "500 K": 0.588, "600 K": 0.602}}, "dielectric_response": {"method": "Perturbation theory in r²SCAN+rVV10 by our DFT code, on a shifted 2×2×2 mesh, with the ions' part from the harmonic modes at Γ. One soft mode can dominate that part in a cell.", "known_error": "These weren't themselves checked against measurements. In 356 oxide cells both constants were a median 2% above those of a method in VASP, whose static constant erred by about 25% against measured oxides. That one was 1.6 to 1.8 times too high for five of nine films with much La or Zr, and only 0.4 to 0.6 of the four highest measured constants, those of Nb₂O₅, SrTa₂O₆, LaLuO₃ and a bismuth borate.", "electronic_dielectric_constant": 3.12, "static_dielectric_constant": 8.3, "mean_born_charges_e": {"In": 3.53, "O": -1.79, "Si": 3.3, "W": 4.7, "Zn": 2.15}}, "run_times": ["r²SCAN+rVV10 relaxation, perturbation theory with a field and Allen–Feldman sums in our DFT code (98 atoms): 627 s on 16 vCPUs (AMD EPYC)."]}